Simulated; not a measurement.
{"formula": "CaAgFeF6", "space_group": "P4_2nm", "property": "electronic permittivity and Born charges", "method": {"name": "HSE06 perturbation theory, with the ions held, on the structure from r²SCAN+U (U = 2.5 eV on Fe), in its magnetic order", "program": "dft", "known_error": "In our tests of HSE06 on 15 magnetic insulators, beside four in which it gave no value or didn't finish, the electronic permittivity was typically 6% from the measured one, and no crystal's mean error was much over 10%, except in two compounds of Eu, whose values were 20 and 51% too high."}, "notes": ["The indices and the reflectance, at normal incidence, hold well below the gap and above the vibrations, and the polarisability is by Clausius and Mossotti's relation. A single permittivity is a mean over directions, and the single index and the reflectance follow from the mean electronic permittivity. The principal indices are listed lowest first, and the birefringence is their spread.", "Tensors have x along a and y in the plane of a and b, and a Born tensor is that of the atom at its site's listed position, with a row for each direction of the field. An element's sites are numbered in the structure's order.", "The structure's stability wasn't tested in HSE06.", "The remaining notes are on the crystal's structure and ground state.", "In our tests on five chlorides and bromides, the gap in r²SCAN with a U was up to 1.5 eV too narrow. We have tested no fluoride, whose gap may be several eV too narrow.", "r²SCAN+U can choose the wrong magnetic order, or give one to a crystal that really has none."], "structure": {"cell": {"a": 5.105, "c": 10.158}, "sites": [["Ag", "2a", 0, 0, 0], ["Ca", "2a", 0, 0, 0.3273], ["Fe", "2a", 0, 0, 0.6643], ["F", "4c", 0.1744, 0.1744, 0.5167], ["F", "4c", 0.1922, 0.1922, 0.799], ["F", "4c", 0.2317, 0.2317, 0.1763]], "relaxed_in": "r²SCAN+U (U = 2.5 eV on Fe)", "starting_structure": "a calculated one from the Alexandria database"}, "values": {"electronic_permittivity": 2.35, "refractive_index": 1.53, "principal_refractive_indices": [1.528, 1.528, 1.548], "birefringence": 0.021, "reflectance_below_the_gap": 0.044, "electronic_polarisability_Å3_per_formula_unit": 9.83, "electronic_permittivity_tensor": [[2.33, 0, 0], [0, 2.33, 0], [0, 0, 2.4]], "born_charges_e": [{"site": "Ag", "mean": 1.33, "tensor": [[1.3, -0.12, 0], [-0.12, 1.3, 0], [0, 0, 1.39]]}, {"site": "Ca", "mean": 2.47, "tensor": [[2.39, -0.13, 0], [-0.13, 2.39, 0], [0, 0, 2.63]]}, {"site": "Fe", "mean": 3.42, "tensor": [[3.37, -0.19, 0], [-0.19, 3.37, 0], [0, 0, 3.51]]}, {"site": "F1", "mean": -1.18, "tensor": [[-1.07, -0.4, 0.25], [-0.4, -1.07, 0.25], [0.17, 0.17, -1.42]]}, {"site": "F2", "mean": -1.22, "tensor": [[-1.14, -0.45, -0.22], [-0.45, -1.14, -0.22], [-0.25, -0.25, -1.38]]}, {"site": "F3", "mean": -1.21, "tensor": [[-1.33, -0.66, 0.07], [-0.66, -1.33, 0.07], [0.03, 0.03, -0.97]]}]}, "ground_state": {"method": "r²SCAN+U", "program": "dft", "energy_above_hull_meV_per_atom": 40, "magnetic_order": "antiferromagnetic"}, "run_times": {"this_property": ["HSE06 single point (36 atoms, 9 k-points, spin-polarised): 91 s on 16 vCPUs (Intel Xeon).", "HSE06 DFPT permittivity and Born charges with their ground state (36 atoms, 9 k-points, further k-points of its own for the field's response, spin-polarised): 9.6 min on 32 vCPUs (Intel Xeon).", "Together these used 5.5 vCPU-hours."]}}